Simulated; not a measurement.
{"material": "A free film of non-polar orthorhombic (Pbcn) HfO2 with (011) faces, 12 layers of cations thick, at its crystal's own lattice, bare", "series": ["A free film of non-polar orthorhombic (Pbcn) HfO2 with (011) faces, at its crystal's own lattice, bare. What changes is the thickness.", "A free film of HfO2 with faces that come from the fluorite cube's {110}, 12 layers of cations thick, at its crystal's own lattice, bare. What changes is the phase and its face.", "A free film of a compound in the phase non-polar orthorhombic (Pbcn) with (011) faces, 12 layers of cations thick, at its crystal's own lattice, bare. What changes is the compound."], "method": "Plane-wave PAW DFT in VASP 6.6.1, with static nuclei and a 600 eV cutoff, on a neutral periodic film of Hf24O48 with 14 Å of vacuum and a dipole correction. It was cut from the crystal's r²SCAN+rVV10 structure (indexed on a cell of 4.899, 5.708 and 5.204 Å at 90.0°, 90.0° and 90.0°), with a face of 4.899 × 7.725 Å at 90.0°. Energies are on a 2×1 k-mesh that is shifted off Γ. Levels are on a 2×2 one with Γ, which can miss a band's edge, and so are HSE06's energies, as differences from r²SCAN+rVV10's. One-shot HSE06 is HSE06's energy and levels on r²SCAN+rVV10's orbitals, without self-consistency. There is no vibrational energy, substrate or electrode. The learned potential PET-MAD, with an electrostatic term of ours, relaxed 915 arrangements of a face on 3 cuts of the crystal, with the inside held, and then 27 whole films. It also relaxed 7 starts made from the forms that like films take at another thickness or strain, in a smaller cell or in a like compound. With steps from PET-MAD, r²SCAN+rVV10 relaxed 2 structures, and this is the lowest that keeps the phase. The others ended +0.32 eV from it. No larger cell was searched, and no other phase unless this film or a like one fell into it. Every atom was free, with no symmetry. The other functionals' values are single points on that structure and on its crystal's. By our own marks, a film keeps its phase if at most a twentieth of its middle layers' bonds break, as few are new, and as vectors they lie within 0.35 Å of the crystal's on average. A bond that moves by over 1.2 Å counts as broken.", "known_errors": ["r²SCAN+rVV10's bare surface energies, as means over Wulff shapes, against 17 measured on oxides, nearly all by calorimetry on powders: 28% off on average (our mark is 25%), and 7 are too large in size; the changes between them are 79% off (mark 50%), and 37 of 49 go the right way. This missed our marks. The measurements disagree too: monoclinic ZrO2 has 3.45 J/m² by its heat of solution (Radha et al., 2009), and 1.93 by that of adsorbing water (Drazin and Castro, 2015).", "r²SCAN+rVV10's shifts of the outer atoms, against 18 from diffraction on TiO2, Al2O3, MgO and ZnO: 64% off on average (our mark is 40%), and 12 are too large in size; 16 of 18 have the right sign. This missed our marks.", "The crystals' ionisation energies in HSE06, one-shot or self-consistent, against 9 from photoemission on oxides and GaN: 7% off on average (our mark is 10%), and 3 are too large in size; the changes between them are 71% off (mark 50%), and 24 of 27 go the right way. This missed our marks.", "A search with twice the effort, from another seed, found a lower form, by over 0.02 J/m², in 0 of 40 bare films that keep their phase. The largest gain was 0.00 J/m², or 0% of their mean surface energy.", "The records give the forms so found, but a film with no such start may have missed as much.", "In PBEsol, Quantum ESPRESSO's energies for each area differ from VASP's by 1.1% on average, in 82 of our bare films.", "On average over the 348 of our bare HfO2 films that had both, one-shot HSE06 differs from self-consistent HSE06 by 0.3% in the energy for each area, +0.05 eV (+0.6%) in the ionisation energy and +0.13 eV (+2.5%) in the gap.", "Another code, our DFT code, with its own PAW files, puts the polar, antipolar and tetragonal crystals' r²SCAN+rVV10 energies over the monoclinic's within 2.1 meV per cation of VASP's, and within 3.5%."], "thickness_at_the_crystal's_density_nm": 2.31, "r²SCAN+rVV10_phase": "Of the 66 bonds that its middle has as cut, it has broken 0, and it has made 0 new. As vectors they lie 0.04 Å from the crystal's. The coordination there is 5.9. So it keeps its phase.", "energies": {"about": "The film's energy over that of its crystal, for the area of its two faces, so it's their mean.", "surface_energy_J_per_m2": {"r²SCAN+rVV10": 2.065, "r²SCAN": 1.848, "PBEsol": 1.691, "LDA": 1.874, "one-shot HSE06": 1.704, "spread_as_percent_of_the_main_value": 18}, "the_compound's_usual_phase": "monoclinic (P2₁/c)", "the_film's_energy_over_that_phase's_crystal_meV_per_cation": {"r²SCAN+rVV10": 526.9, "r²SCAN": 456.6, "PBEsol": 466.0, "LDA": 553.8, "one-shot HSE06": 400.9}, "its_own_crystal's_part_of_that_meV_per_cation": {"r²SCAN+rVV10": 120.4, "r²SCAN": 92.7, "PBEsol": 133.1, "LDA": 184.9, "one-shot HSE06": 65.4}}, "r²SCAN+rVV10_stress": {"about": "The film's stress beyond its crystal's, as the mean of its two faces. It's positive where a face would shrink, and x is along the cell's first axis.", "surface_stress_N_per_m": {"xx": -2.58, "yy": -0.89, "xy": 0.01}}, "levels_eV": {"the_top's_vacuum_over_the_bottom's": {"r²SCAN+rVV10": 0.0, "r²SCAN": 0.0, "PBEsol": 0.0, "LDA": 0.0}, "about_the_edges": "Against the vacuum beside each face. The film's own edges are its last filled and first empty levels, wherever in the film they lie. The crystal's edges are those of the bulk, placed by the mean potential at the middle layers' cations, so they leave out surface states and confinement.", "the_film's_own_edges": {"r²SCAN+rVV10": {"top": {"ionisation_energy": 7.48, "electron_affinity": 2.7}, "bottom": {"ionisation_energy": 7.48, "electron_affinity": 2.7}, "gap": 4.78}, "one-shot HSE06": {"top": {"ionisation_energy": 8.25, "electron_affinity": 2.29}, "bottom": {"ionisation_energy": 8.25, "electron_affinity": 2.29}, "gap": 5.96}}, "the_crystal's_edges": {"r²SCAN+rVV10": {"top": {"ionisation_energy": 8.02, "electron_affinity": 2.63}, "bottom": {"ionisation_energy": 8.02, "electron_affinity": 2.63}, "gap": 5.38}, "one-shot HSE06": {"top": {"ionisation_energy": 8.76, "electron_affinity": 2.16}, "bottom": {"ionisation_energy": 8.76, "electron_affinity": 2.16}, "gap": 6.6}}}, "r²SCAN+rVV10_structure": {"about": "Coordinations are Hoppe's effective ones, with their weighted bond lengths. An anion's charge is Bader's, with its hydrogens'. A face's anions are those down to 1.2 Å under its outer layer of cations. As cut, each layer has cations at more than one height, and the spacings are between the layers' mean heights, not between single planes.", "space_group_within_0.05_A": "P2_1", "its_cut_leaves_two_like_faces": true, "the_crystal": {"coordination": 5.9, "bond_A": 2.081, "bader_charge_e": 2.67, "anions": ["8 O on 3 cations at 2.09 Å, -1.33 e"]}, "layers_of_cations_from_the_top": {"coordination": [4.5, 5.6, 5.9, 5.8, 5.9, 5.9, 5.9, 5.9, 5.8, 5.9, 5.6, 4.5], "bond_A": [2.01, 2.059, 2.087, 2.079, 2.079, 2.082, 2.082, 2.079, 2.079, 2.087, 2.059, 2.01], "bader_charge_e": [2.56, 2.63, 2.66, 2.66, 2.66, 2.67, 2.67, 2.66, 2.66, 2.66, 2.63, 2.56]}, "spacings_between_them_A": [1.551, 1.951, 1.999, 1.882, 1.908, 1.949, 1.908, 1.883, 1.998, 1.952, 1.551], "their_changes_from_the_crystal's_percent": [-19.3, 1.4, 3.9, -2.1, -0.8, 1.3, -0.8, -2.1, 3.9, 1.5, -19.3], "each_face's_anions_and_any_foreign_ones_inside": {"top": ["3 O on 2 cations at 1.97 Å, -1.25 e", "2 O on 3 cations at 2.06 Å, -1.31 e"], "bottom": ["3 O on 2 cations at 1.97 Å, -1.25 e", "2 O on 3 cations at 2.06 Å, -1.31 e"]}, "cell_A": [[4.899, 0.0, 0.0], [0.0, 7.725, 0.0], [0.0, 0.0, 36.6]], "fractional_positions": {"O": "0.6222 0.9482 0.8093; 0.2348 0.5553 0.7941; 0.7706 0.3442 0.7868; 0.2112 0.9569 0.7683; 0.7828 0.7026 0.7515; 0.2772 0.2779 0.7397; 0.7052 0.0761 0.7337; 0.2687 0.6763 0.7231; 0.7388 0.4314 0.7040; 0.2310 0.0090 0.6847; 0.7821 0.8172 0.6777; 0.2777 0.3954 0.6649; 0.7778 0.1611 0.6506; 0.2807 0.7306 0.6355; 0.7280 0.5473 0.6285; 0.2299 0.1227 0.6114; 0.7280 0.8907 0.5966; 0.2238 0.4612 0.5818; 0.7740 0.2761 0.5760; 0.2674 0.8457 0.5609; 0.7698 0.6169 0.5455; 0.2714 0.1878 0.5289; 0.7224 0.0035 0.5226; 0.2232 0.5740 0.5072; 0.7232 0.3444 0.4928; 0.2223 0.9148 0.4774; 0.7712 0.7306 0.4712; 0.2694 0.3015 0.4546; 0.7671 0.0726 0.4391; 0.2735 0.6423 0.4241; 0.7230 0.4571 0.4182; 0.2274 0.0277 0.4034; 0.7291 0.7956 0.3886; 0.2269 0.3711 0.3715; 0.7798 0.1876 0.3646; 0.2766 0.7573 0.3494; 0.7766 0.5228 0.3351; 0.2813 0.1013 0.3224; 0.7298 0.9093 0.3153; 0.2374 0.4867 0.2960; 0.7671 0.2420 0.2769; 0.2040 0.8420 0.2663; 0.7756 0.6404 0.2604; 0.2814 0.2156 0.2484; 0.7104 0.9615 0.2318; 0.2694 0.5742 0.2132; 0.7334 0.3630 0.2059; 0.1207 0.9699 0.1907", "Hf": "0.4532 0.7544 0.7810; 0.5174 0.1527 0.7801; 0.0053 0.4667 0.7523; 0.9986 0.8940 0.7240; 0.5011 0.2097 0.6915; 0.5126 0.6188 0.6782; 0.0105 0.9292 0.6362; 0.0000 0.3520 0.6243; 0.4985 0.6560 0.5871; 0.5015 0.0804 0.5705; 0.9981 0.3847 0.5337; 0.9965 0.8063 0.5196; 0.4960 0.1122 0.4805; 0.4982 0.5336 0.4663; 0.0007 0.8379 0.4295; 0.9981 0.2624 0.4130; 0.4988 0.5664 0.3758; 0.5098 0.9890 0.3638; 0.0110 0.2994 0.3219; 0.0000 0.7085 0.3086; 0.4969 0.0244 0.2760; 0.5040 0.4516 0.2477; 0.0160 0.7655 0.2200; 0.9519 0.1639 0.2190"}}, "run_times": ["a crystal's r²SCAN+rVV10 relaxation in VASP, with steps from PET-MAD, 2 runs (12 atoms): 415 to 473 s each on 16 vCPUs (AMD EPYC).", "a search of the faces with the learned potential PET-MAD, 3 runs (72 atoms): 146 to 1,399 s each on 16 vCPUs (AMD EPYC, Intel Xeon).", "a film's r²SCAN+rVV10 relaxation in VASP, with steps from PET-MAD, 2 runs (72 atoms): 1,176 to 1,524 s each on 16 vCPUs (Intel Xeon).", "relaxations with the learned potential PET-MAD, 3 runs (72 atoms): 34 to 58 s each on 8 vCPUs (AMD EPYC, Intel Xeon).", "a film's single points in VASP, in r²SCAN+rVV10, r²SCAN, PBEsol and the LDA, with Bader's charges by critic2 (72 atoms): 1,698 s on 16 vCPUs (AMD EPYC).", "a film's one-shot HSE06 single point in VASP, after one in r²SCAN+rVV10 (72 atoms): 1,222 s on 32 vCPUs (AMD EPYC).", "a crystal's single points in VASP, in r²SCAN+rVV10, r²SCAN, PBEsol and the LDA, with Bader's charges by critic2 (12 atoms): 131 s on 8 vCPUs (Intel Xeon).", "a crystal's one-shot HSE06 single point in VASP, after one in r²SCAN+rVV10, 3 runs (12 atoms): 89 to 192 s each on 8 vCPUs (AMD EPYC, Intel Xeon).", "a crystal's single points in VASP, in r²SCAN+rVV10, r²SCAN, PBEsol and the LDA, with Bader's charges by critic2, 2 runs (12 atoms): 176 to 228 s each on 16 vCPUs (AMD EPYC)."]}